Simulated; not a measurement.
{"material": "amorphous Si₅₂Sr₃₁Ti₁₁B₆ oxide", "family": "silicate glasses and oxynitrides", "design": {"base": "Si", "second": "B", "second_percent": 6, "third": "Ti", "third_percent": 11, "fourth": "Sr", "fourth_percent": 31, "nitrogen": 0}, "nominal_atomic_percent": {"B": 2.26, "O": 62.41, "Si": 19.55, "Sr": 11.65, "Ti": 4.14}, "method": "One cell of this glass, which learned potentials quenched from the melt and DFT then relaxed. One cell's values scatter about the glass's. Springs kept the hot anions from pairing. So fast a quench leaves more disorder than a real glass has, and the composition may really crystallise or unmix. VASP then calculated the cells in r²SCAN+rVV10 at one k-point, without spin. A cell counts as relaxed if no force is over 0.15 eV/Å. A learned potential proposes how the ions follow a strain or a field, and directions in which it slides are pinned. That can leave one cell's modulus a fifth too high. The moduli are Voigt's averages, an upper bound. Neighbours are counted within 1.32 times the cation's usual distance to its three nearest anions, and their means are over the cations. The mean bond length averages each kind of bond's median. The formation energy is from the elements' crystals and molecules, whose runs had their own cutoff and k-meshes, with no correction. The electrons' responses are plain r²SCAN's. The spectrum is of independent electrons on a finer mesh, with the empty bands raised by HSE06's shift. Tauc's line is fitted where α is 30,000 to 100,000 per cm, and no gap is given where it ends well below the cells' lowest transitions. The index is at 633 nm, from ε∞ in a finite field, with that spectrum's dispersion.", "check_against_measurements": {"summary": "Against measurements on dense films and bulk glasses of oxides and oxynitrides, this method's mean error, and its root-mean-square error in a change, were: density 1% low and 5% (45 cases); Young's modulus 18% low and 21% (29 cases); index 1% high and 3% (34 cases); dielectric constant κ 3% low and 37% (76 cases); Tauc gap 13% low and 23% (31 cases, and 1 with no value). Over amorphous materials of all sorts, they were 1% high and 2% for 50 bond lengths, and 1% high and 13% for 53 coordination numbers. No formation energy or thermal conductivity was compared.", "properties": {"density": {"bar": "met", "least_change_taken_as_resolved": "12%"}, "Young's modulus": {"bar": "missed, with an error in a change of 21% (23% among films), against a bar of 11% and 64% for predicting no change", "least_change_taken_as_resolved": "26%"}, "refractive index": {"bar": "missed, with an error in a change of 4.1% among films, against a bar of 3.5% and 19% for predicting no change", "least_change_taken_as_resolved": "7%"}, "dielectric constant κ": {"bar": "missed, with an error in a change of 37% (45% among films), against a bar of 15% and 90% for predicting no change", "least_change_taken_as_resolved": "57%"}, "Tauc gap": {"bar": "missed, with an error in a change of 23%, against a bar of 9% and 39% for predicting no change", "least_change_taken_as_resolved": "26%"}, "mean bond length": {"bar": "missed, with an error in a change of 2.7% among films, against a bar of 2% and 22% for predicting no change", "least_change_taken_as_resolved": "4%"}, "mean coordination number": {"bar": "missed, with an error in a change of 13% (15% among films), against a bar of 10% and 69% for predicting no change", "least_change_taken_as_resolved": "17%"}}}, "atoms_in_the_cell": {"B": 2, "O": 63, "Si": 20, "Sr": 12, "Ti": 4}, "density_g_per_cm3": 3.373, "youngs_modulus_gpa": 76.696, "mean_coordination": 5.079, "mean_bond_length_angstrom": 2.09, "formation_energy_ev_per_atom": -3.163, "static_dielectric_constant": 8.493, "refractive_index": 1.688, "tauc_gap_ev": 3.953, "bulk_modulus_gpa": 66.261, "shear_modulus_gpa": 29.339, "electronic_dielectric_constant": 2.788, "hse06_gap_between_levels_at_gamma_ev": 4.446, "failures": [], "structure_from_the_learned_potential": {"cubic_cell_side_angstrom": 11.186, "positions_angstrom": {"B": [[0.366, 9.76, 11.072], [3.251, 8.438, 2.321]], "O": [[6.019, 8.378, 0.103], [8.838, 4.119, 0.171], [5.244, 10.277, 4.66], [8.274, 5.102, 6.515], [3.03, 7.345, 1.606], [10.581, 0.491, 7.641], [9.485, 11.165, 2.489], [7.61, 4.368, 8.959], [4.222, 6.525, 4.089], [6.914, 0.432, 6.28], [0.13, 4.33, 10.975], [4.96, 8.454, 8.917], [6.244, 2.987, 6.773], [1.043, 7.882, 5.571], [10.2, 3.824, 2.21], [10.347, 9.631, 6.114], [2.522, 1.475, 5.261], [1.661, 2.097, 0.027], [6.947, 10.202, 2.634], [4.348, 11.043, 6.968], [2.376, 1.897, 2.614], [10.334, 4.749, 4.745], [1.457, 9.332, 10.459], [8.582, 0.717, 9.356], [4.487, 9.011, 2.568], [6.346, 3.794, 0.166], [10.097, 9.193, 8.625], [6.599, 8.026, 3.951], [4.77, 6.062, 10.923], [6.362, 6.509, 1.861], [1.294, 4.819, 3.035], [5.582, 4.422, 3.213], [7.845, 2.219, 4.619], [8.73, 2.108, 7.029], [10.171, 6.342, 1.093], [1.021, 0.111, 1.406], [2.684, 6.164, 9.365], [4.863, 4.706, 8.51], [1.406, 9.956, 7.584], [5.729, 5.458, 5.733], [8.057, 5.699, 3.898], [5.693, 10.692, 9.926], [3.081, 4.96, 6.046], [1.47, 3.477, 8.916], [10.784, 5.384, 8.593], [10.224, 2.71, 9.179], [8.339, 9.962, 0.459], [11.084, 9.04, 1.028], [7.399, 6.22, 10.701], [6.522, 6.718, 7.806], [10.664, 10.719, 10.562], [0.259, 2.519, 4.09], [3.666, 0.518, 0.644], [0.818, 0.039, 4.009], [6.219, 9.113, 6.746], [7.607, 1.247, 1.191], [4.14, 7.365, 6.636], [7.629, 8.956, 9.301], [10.486, 8.768, 3.686], [3.388, 3.99, 10.673], [9.639, 7.114, 5.637], [3.456, 1.805, 9.183], [2.144, 9.161, 2.876]], "Si": [[2.315, 1.066, 1.191], [7.457, 4.566, 10.554], [10.748, 8.284, 5.218], [9.519, 1.534, 8.298], [0.034, 4.071, 3.555], [6.113, 9.191, 9.883], [5.463, 7.88, 7.478], [5.67, 10.565, 6.229], [4.185, 6.011, 5.621], [8.053, 10.994, 1.729], [11.178, 4.048, 9.337], [1.58, 1.512, 4.009], [11.021, 10.073, 7.585], [7.352, 2.016, 6.115], [3.956, 5.286, 9.746], [10.151, 4.8, 0.858], [2.512, 2.784, 9.991], [5.808, 9.32, 3.443], [6.071, 6.789, 0.325], [9.029, 5.623, 5.192]], "Sr": [[2.632, 9.958, 5.43], [8.632, 7.861, 2.235], [3.235, 10.502, 9.248], [10.304, 1.6, 0.584], [7.521, 3.33, 2.505], [3.766, 2.636, 6.869], [1.537, 6.278, 7.275], [8.856, 6.96, 8.329], [1.268, 7.059, 0.062], [5.579, 1.595, 10.851], [3.46, 4.978, 2.17], [9.72, 0.589, 4.839]], "Ti": [[8.966, 10.183, 9.905], [6.551, 4.81, 7.434], [6.098, 6.023, 3.725], [0.502, 9.879, 2.595]]}}, "structure_relaxed_by_dft": {"cubic_cell_side_angstrom": 11.174, "positions_angstrom": {"B": [[0.366, 9.772, 11.058], [3.239, 8.436, 2.313]], "O": [[6.019, 8.379, 0.121], [8.83, 4.113, 0.167], [5.244, 10.274, 4.663], [8.263, 5.093, 6.518], [3.037, 7.345, 1.587], [10.573, 0.482, 7.639], [9.488, 11.124, 2.491], [7.593, 4.354, 8.949], [4.212, 6.534, 4.085], [6.914, 0.437, 6.281], [0.137, 4.311, 10.976], [4.956, 8.451, 8.918], [6.232, 2.997, 6.744], [1.058, 7.868, 5.545], [10.175, 3.819, 2.218], [10.348, 9.617, 6.108], [2.53, 1.456, 5.255], [1.663, 2.086, 0.021], [6.923, 10.212, 2.615], [4.345, 11.026, 6.976], [2.371, 1.87, 2.61], [10.331, 4.744, 4.75], [1.463, 9.337, 10.453], [8.559, 0.706, 9.338], [4.465, 9.027, 2.571], [6.326, 3.803, 0.178], [10.094, 9.165, 8.622], [6.591, 8.029, 3.931], [4.775, 6.069, 10.89], [6.354, 6.492, 1.861], [1.286, 4.823, 3.004], [5.572, 4.429, 3.217], [7.844, 2.218, 4.604], [8.725, 2.114, 7.02], [10.162, 6.34, 1.087], [1.005, 0.096, 1.388], [2.679, 6.172, 9.341], [4.855, 4.696, 8.493], [1.418, 9.933, 7.579], [5.72, 5.466, 5.731], [8.05, 5.702, 3.901], [5.708, 10.692, 9.915], [3.073, 4.956, 6.048], [1.473, 3.47, 8.903], [10.772, 5.385, 8.603], [10.215, 2.699, 9.181], [8.33, 9.944, 0.457], [11.06, 9.032, 1.017], [7.404, 6.218, 10.693], [6.51, 6.703, 7.808], [10.65, 10.725, 10.54], [0.267, 2.52, 4.091], [3.664, 0.494, 0.64], [0.807, 0.031, 3.999], [6.225, 9.102, 6.742], [7.637, 1.259, 1.18], [4.134, 7.368, 6.634], [7.625, 8.931, 9.298], [10.466, 8.741, 3.679], [3.379, 4.003, 10.664], [9.636, 7.102, 5.652], [3.479, 1.806, 9.183], [2.119, 9.137, 2.875]], "Si": [[2.307, 1.047, 1.181], [7.448, 4.56, 10.545], [10.741, 8.267, 5.213], [9.506, 1.53, 8.29], [0.033, 4.068, 3.548], [6.112, 9.184, 9.885], [5.459, 7.876, 7.477], [5.671, 10.557, 6.234], [4.173, 6.014, 5.619], [8.052, 10.984, 1.723], [11.17, 4.039, 9.336], [1.576, 1.502, 4.008], [11.018, 10.051, 7.584], [7.348, 2.02, 6.103], [3.95, 5.289, 9.726], [10.143, 4.792, 0.863], [2.518, 2.783, 9.981], [5.795, 9.328, 3.432], [6.07, 6.784, 0.325], [9.024, 5.615, 5.197]], "Sr": [[2.631, 9.947, 5.429], [8.624, 7.859, 2.204], [3.24, 10.493, 9.25], [10.287, 1.611, 0.58], [7.504, 3.335, 2.498], [3.76, 2.621, 6.867], [1.52, 6.271, 7.263], [8.84, 6.939, 8.335], [1.266, 7.06, 0.048], [5.58, 1.594, 10.849], [3.465, 4.995, 2.163], [9.703, 0.578, 4.839]], "Ti": [[8.953, 10.163, 9.892], [6.537, 4.801, 7.425], [6.094, 6.029, 3.73], [0.478, 9.858, 2.591]]}}, "run_times": ["melt and quench on the learned potential PET-MAD-S 1.6 (with VASP's single points, to correct its pressure), 6 runs (99 to 101 atoms): 6,779 to 7,489 s each on 4 vCPUs (AMD EPYC).", "r²SCAN+rVV10 relaxation in VASP, 6 runs (99 to 101 atoms): 276 to 4,016 s each on 16 vCPUs (AMD EPYC, Intel Xeon).", "r²SCAN response to a field in VASP, 4 runs (99 to 101 atoms): 1,989 to 2,327 s each on 16 vCPUs (AMD EPYC).", "r²SCAN+rVV10 force constants in VASP, 4 runs (99 to 101 atoms): 578 to 1,022 s each on 16 vCPUs (AMD EPYC, Intel Xeon).", "r²SCAN+rVV10 elastic constants in VASP, 6 runs (99 to 101 atoms): 850 to 1,526 s each on 16 vCPUs (AMD EPYC, Intel Xeon).", "HSE06 levels in VASP, 4 runs (99 to 101 atoms): 165 to 245 s each on 16 vCPUs (AMD EPYC, Intel Xeon).", "r²SCAN optical spectrum in VASP, 4 runs (99 to 101 atoms): 731 to 1,074 s each on 16 vCPUs (AMD EPYC).", "r²SCAN response to a field in VASP (again, by damped steps, as the Born charges had missed their sum rule), 2 runs (99 to 101 atoms): 2,259 to 2,869 s each on 16 vCPUs (AMD EPYC)."]}